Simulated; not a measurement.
{"formula": "C8H18Cd2Cl4N2O6", "space_group": "P2_1/c", "property": "electric field gradients and quadrupole couplings", "method": {"name": "r²SCAN+rVV10", "program": "dft", "known_error": "In our tests on 74 crystals, 83 quadrupole couplings of various elements lay typically 10% from the measured ones, and within 25% four times in five, though small ones can be far off."}, "notes": ["The gradients are for atoms at rest. Vzz is the tensor's principal value of largest size. A coupling is the size of eQVzz/h, for the isotope's tabulated quadrupole moment Q (Stone, IAEA, INDC(NDS)-0833, 2021). A site's number counts its element's sites in the structure's order.", "Our tests had no ²H, and no ¹⁴N in a molecule. Where water or a CH₃, NH₃ or NH₄ group turns, a measured coupling is an average, and can be far smaller.", "The remaining notes are on the crystal's structure and ground state.", "The gap in r²SCAN+rVV10 is typically 20 to 30% too narrow, by our tests."], "caution": "Some of these results are doubtful; see the notes after them.", "structure": {"cell": {"a": 8.583, "b": 14.295, "c": 7.196, "beta": 109.87}, "sites": [["N", "4e", 0.1433, 0.0136, 0.179], ["H", "4e", 0.0138, 0.1359, 0.0557], ["H", "4e", 0.0345, 0.5946, 0.7923], ["H", "4e", 0.0862, 0.5093, 0.279], ["H", "4e", 0.141, 0.099, 0.4182], ["H", "4e", 0.2037, 0.1208, 0.0142], ["H", "4e", 0.2271, 0.5323, 0.65], ["H", "4e", 0.3241, 0.1055, 0.3584], ["H", "4e", 0.3704, 0.5631, 0.4172], ["H", "4e", 0.4769, 0.5682, 0.6445], ["Cd", "4e", 0.3592, 0.7464, 0.0287], ["C", "4e", 0.0058, 0.0399, 0.8194], ["C", "4e", 0.0926, 0.0849, 0.0174], ["C", "4e", 0.2302, 0.0579, 0.3752], ["C", "4e", 0.3163, 0.5167, 0.0275], ["O", "4e", 0.3464, 0.003, 0.706], ["O", "4e", 0.3519, 0.5905, 0.9564], ["O", "4e", 0.3701, 0.5864, 0.5465], ["Cl", "4e", 0.1311, 0.7188, 0.1873], ["Cl", "4e", 0.4133, 0.2445, 0.1342]], "relaxed_in": "r²SCAN+rVV10", "starting_structure": "a measured one from the Crystallography Open Database"}, "values": {"sites": {"N": {"Vzz_1e21_V_per_m2": -2.56, "asymmetry": 0.13, "isotope": "14N", "quadrupole_coupling_size_MHz": 1.27, "highest_NQR_line_MHz": 0.989}, "H1": {"Vzz_1e21_V_per_m2": 2.59, "asymmetry": 0.06, "isotope": "2H", "quadrupole_coupling_size_MHz": 0.179, "highest_NQR_line_MHz": 0.137}, "H2": {"Vzz_1e21_V_per_m2": 2.63, "asymmetry": 0.07, "isotope": "2H", "quadrupole_coupling_size_MHz": 0.182, "highest_NQR_line_MHz": 0.14}, "H3": {"Vzz_1e21_V_per_m2": 2.59, "asymmetry": 0.06, "isotope": "2H", "quadrupole_coupling_size_MHz": 0.179, "highest_NQR_line_MHz": 0.137}, "H4": {"Vzz_1e21_V_per_m2": 2.66, "asymmetry": 0.08, "isotope": "2H", "quadrupole_coupling_size_MHz": 0.184, "highest_NQR_line_MHz": 0.142}, "H5": {"Vzz_1e21_V_per_m2": 2.57, "asymmetry": 0.08, "isotope": "2H", "quadrupole_coupling_size_MHz": 0.177, "highest_NQR_line_MHz": 0.137}, "H6": {"Vzz_1e21_V_per_m2": 2.27, "asymmetry": 0.06, "isotope": "2H", "quadrupole_coupling_size_MHz": 0.157, "highest_NQR_line_MHz": 0.12}, "H7": {"Vzz_1e21_V_per_m2": 2.6, "asymmetry": 0.08, "isotope": "2H", "quadrupole_coupling_size_MHz": 0.18, "highest_NQR_line_MHz": 0.139}, "H8": {"Vzz_1e21_V_per_m2": 3.1, "asymmetry": 0.12, "isotope": "2H", "quadrupole_coupling_size_MHz": 0.214, "highest_NQR_line_MHz": 0.167}, "H9": {"Vzz_1e21_V_per_m2": 3.4, "asymmetry": 0.11, "isotope": "2H", "quadrupole_coupling_size_MHz": 0.235, "highest_NQR_line_MHz": 0.182}, "Cd": {"Vzz_1e21_V_per_m2": 2.23, "asymmetry": 0.62}, "C1": {"Vzz_1e21_V_per_m2": 3.73, "asymmetry": 0.35}, "C2": {"Vzz_1e21_V_per_m2": 3.9, "asymmetry": 0.4}, "C3": {"Vzz_1e21_V_per_m2": 4.08, "asymmetry": 0.19}, "C4": {"Vzz_1e21_V_per_m2": 3.7, "asymmetry": 0.18}, "O1": {"Vzz_1e21_V_per_m2": -13.5, "asymmetry": 0.51, "isotope": "17O", "quadrupole_coupling_size_MHz": 8.35, "highest_NQR_line_MHz": 2.39}, "O2": {"Vzz_1e21_V_per_m2": -12.9, "asymmetry": 0.56, "isotope": "17O", "quadrupole_coupling_size_MHz": 7.98, "highest_NQR_line_MHz": 2.27}, "O3": {"Vzz_1e21_V_per_m2": -11.4, "asymmetry": 0.9, "isotope": "17O", "quadrupole_coupling_size_MHz": 7.07, "highest_NQR_line_MHz": 1.9}, "Cl1": {"Vzz_1e21_V_per_m2": -6.75, "asymmetry": 0.15, "Vzz_axis": "at 85° to its shortest bond (to Cd)", "isotope": "35Cl", "quadrupole_coupling_size_MHz": 13.3, "highest_NQR_line_MHz": 6.69}, "Cl2": {"Vzz_1e21_V_per_m2": -6.81, "asymmetry": 0.31, "Vzz_axis": "at 47° to the line to its nearest atom, an H", "isotope": "35Cl", "quadrupole_coupling_size_MHz": 13.4, "highest_NQR_line_MHz": 6.83}}}, "ground_state": {"method": "r²SCAN+rVV10", "program": "dft", "energy_above_hull_meV_per_atom": 119, "magnetic_order": "none"}, "notes_on_the_results": {"notes": ["By Löwdin's projections, Cl1's p orbital along the axis of Vzz holds 1.96 electrons, and the two across it 1.87 each on average; Cl2's p orbital along the axis of Vzz holds 1.96 electrons, and the two across it 1.87 each on average. These counts move charge from anions to cations, so they compare only between sites with like neighbours, and to about 0.03 electron. In our tests an imbalance of under 0.2 electron followed the gradient poorly.", "Where the asymmetry is near 1, Vzz's sign and axis say little."]}, "run_times": {"this_property": ["r²SCAN+rVV10 single point with electric field gradients (80 atoms, 48 k-points): 34 s on 16 vCPUs (AMD EPYC).", "r²SCAN+rVV10 single point (80 atoms, 48 k-points): 55 s on 16 vCPUs (AMD EPYC).", "Together these used 24 vCPU-minutes."]}}